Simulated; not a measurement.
{"formula": "RbInUCl6", "space_group": "P-31c", "property": "Bader charges", "method": {"name": "r²SCAN+U (U = 1 eV on uranium), with Bader's analysis of the density", "program": "our DFT code", "known_error": "In our tests on over 100 crystals, our DFT code's and VASP's mean charges of an element differed by 0.01 e in the median, and by about 0.3 e at most, in perchlorates, where our DFT code's match a calculation with all the electrons."}, "notes": ["A Bader charge is not an oxidation state: in a salt it's usually smaller, and in an alloy it also counts how the atoms share the space.", "Our own script averages the atoms' charges, and gives any maximum of the density on a bond between two like atoms of a non-metal or metalloid to those atoms.", "The values leave out spin–orbit coupling.", "The remaining notes are on the crystal's structure and ground state.", "The ground state's moments on uranium are the spins alone, without the orbital moments that spin–orbit coupling brings. The real moments on uranium, and their order, may be quite different, or they may vanish.", "In our tests on UO₂, CeO₂ and CeF₃, the gap in r²SCAN+U was about 1 to 3 eV too narrow (against the measured gaps in Chen and Kaltsoyannis, J. Phys. Chem. C 126, 11426, 2022; Lukens et al., Chemical Science, 2023; and Itoh et al., Journal of Luminescence, 2009).", "With spin–orbit coupling a gap in r²SCAN+U is usually too narrow, so it needn't be nearer the real one than the gap without.", "r²SCAN+U can choose the wrong magnetic order, or give one to a crystal that really has none."], "caution": "The crystal's structure or ground state is in some doubt; see the notes after the results.", "values": {"mean_charges_e": {"Rb": 0.9, "In": 0.83, "U": 2.44, "Cl": -0.69}, "mean_basin_volumes_Å3": {"Rb": 29.8, "In": 32.4, "U": 19.1, "Cl": 36.6}}, "structure": {"cell": {"a": 7.784, "c": 12.698}, "sites": [["Rb", "2b", 0, 0, 0], ["In", "2c", "1/3", "2/3", 0.25], ["U", "2d", "2/3", "1/3", 0.25], ["Cl", "12i", 0.0505, 0.3924, 0.6313]], "relaxed_in": "r²SCAN+U (U = 1 eV on uranium)", "starting_structure": "a calculated one from the Alexandria database"}, "ground_state": {"method": "r²SCAN+U", "program": "our DFT code", "energy_above_hull_meV_per_atom": 73, "magnetic_order": "ferromagnetic", "kind_of_order_is_decided_in_this_method": false}, "notes_on_the_results": {"notes": ["The basins leave out 10% of the cell, where the density is under 0.001 electrons per bohr³.", "The remaining notes are on the crystal's structure and ground state.", "The magnetic order is undecided, since the lowest states are too close to rank with confidence. The spins lie 7.8 Å or more apart and hardly couple, so they would be paramagnetic at all but the lowest temperatures."]}, "run_times": {"this_property": ["Our DFT code, r²SCAN+U single point with Bader charges (18 atoms, 75 k-points, spin-polarised): 16 s on 16 vCPUs (AMD EPYC)."]}}